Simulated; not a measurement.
{"formula": "MgZrCuAg", "space_group": "F-43m", "property": "orbital make-up of the electronic states", "method": {"name": "r²SCAN, with Löwdin's projections of the states", "program": "our DFT code", "known_error": "In our tests on 61 crystals, our DFT code and VASP agreed within 0.05 eV on a centre and 1 point on a share nine times in ten, but another choice of orbitals often changes a share by 10 to 60% of itself, and typically moves a centre by 0.1 eV, or by 0.3 for an early metal's d and 0.7 for a metal's p."}, "notes": ["Our DFT code projects the states on free atoms' orbitals, made orthogonal by Löwdin's method, and our own script averages over energy, so counts and shares are approximate.", "A shell's centre is the mean energy of the middle 80% of its filled states, over all its element's atoms, and its marks are the means around their 10% and 90% points. Its count includes its share of the bonds, so a formally empty shell has one too.", "Energies are from the Fermi level, and states are counted down to −12 eV, or −17 for Zr 4d. A shell may have gaps between its marks, so its centre is a mean and needn't be a level. Weight in a distant band can pull a mark far out, and the centre too.", "Densities of states are of both spins, and are converged to about 5%, except beside narrow peaks and in dips. Those at the Fermi level are averaged over about 0.1 eV, so beside a steep edge they take in its tail.", "The rest of the states lies in shells that aren't named, such as most elements' outer s, or in no orbital, as between the atoms. Most metals' empty p shells aren't projected on, so their neighbours' counts and shares take in part of that weight."], "structure": {"cell": {"a": 6.548}, "sites": [["Mg", "4a", 0, 0, 0], ["Zr", "4b", 0.5, 0.5, 0.5], ["Cu", "4c", 0.25, 0.25, 0.25], ["Ag", "4d", 0.75, 0.75, 0.75]], "relaxed_in": "r²SCAN", "starting_structure": "a calculated one from the Alexandria database"}, "values": {"filled_shells": {"Zr 4d": {"electrons_per_atom": 3.5, "centre_eV": -1.81, "lower_mark_eV": -5.1, "upper_mark_eV": -0.2}, "Cu 3d": {"electrons_per_atom": 9.7, "centre_eV": -3.02, "lower_mark_eV": -3.5, "upper_mark_eV": -2.5}, "Ag 4d": {"electrons_per_atom": 9.7, "centre_eV": -5.53, "lower_mark_eV": -5.9, "upper_mark_eV": -4.7}}, "states_at_the_fermi_level_per_eV_per_atom": 0.41, "mean_states_per_eV_per_atom_in_ranges_from_the_fermi_level": {"−1.5 to 0 eV": 0.57, "−0.3 to 0 eV": 0.65, "0 to 0.3 eV": 0.31, "0 to 1.5 eV": 0.39}, "shares_at_the_fermi_level_percent": {"Zr 4d": 60, "Cu 3d": 6, "Ag 4d": 3, "the rest": 30}, "states_at_the_fermi_level_per_eV_per_atom_of_its_element": {"Zr 4d": 0.97, "Cu 3d": 0.1, "Ag 4d": 0.055}}, "ground_state": {"method": "r²SCAN", "program": "our DFT code", "energy_above_hull_meV_per_atom": 62, "magnetic_order": "none"}, "notes_on_the_results": {"notes": ["Within 1.5 eV of the Fermi level the density of states, per eV and atom and averaged over about 0.1 eV, is highest (1.09) at the upper end of that range. Within 1.5 eV of the Fermi level it is lowest (0.25) at +0.35 eV."]}, "run_times": {"this_property": ["Our DFT code, r²SCAN single point with density of states (4 atoms, 9×9×9 k-mesh, 17×17×17 k-mesh for the density of states): 12 s on 4 vCPUs (AMD EPYC)."]}}